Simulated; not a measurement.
{"material": "amorphous SiO₂/largely crystalline HfO₂ with an oxide layer of 50% Sc and 50% Te", "family": "dipole layers between amorphous silica and largely crystalline hafnia", "design": {"dopant": "Sc", "codopant": "Te", "share": 50}, "added_cations_1e14_per_cm2": {"Sc": 3.63, "Te": 3.63}, "method": "Learned potentials made this structure. NEP89 quenched the two films, and PET-MAD relaxed them, and then, with every mass set to 25 u, melted the middle of the stack at 5000 K, held it at 3200 K for 4.5 ps, cooled it to 1400 K in 9 ps and then to 100 K, and relaxed it. r²SCAN at 500 eV (PAW, Γ point, dipole correction) then relaxed it for up to 12 steps, towards 0.12 eV/Å. Atoms tagged 0 stayed where the potentials put them, and those tagged 2 moved as one body. The undoped stacks' and crystalline oxides' values were calculated beforehand in the DFT code, with the same PAW files. A threshold shift is the vacuum step of a blank, which is the same stack with a layer of HfO₂, less this stack's.", "check_against_measurements": "This method missed its check: for six elements, differences between mean shifts were 0.32 V off, where 0.25 was allowed and predicting no change gives 0.44. That supports a large change's direction, and not its size. The other quantities are unchecked. Measured with Sc alone, in other stacks: −0.05 V for a whole film of its oxide, with fixed charge taken out (Adachi et al., ECS Transactions 11(4), 157, 2007). No measured shift was compared for Te.", "limits": "There is no silicon channel, gate metal or fixed charge, and the layer was put at the interface by hand. The potentials have no explicit long-range electrostatics. PET-MAD's energies favour large dipoles more than r²SCAN's do, so it probably exaggerates differences between layers. The slab's free faces can set its gap. The melt's height is fixed by an assumed volume for each oxide, which the added thickness mostly repeats.", "note": "This is one small glass. Its step scatters from glass to glass by 0.6 to 1.2 V, depending on the layer, so only the mean of many is a prediction. A state's shares are as the DFT code divides it among the atoms, and another division would give other shares.", "zero_of_the_shifts": "The blank only adds HfO₂ to HfO₂, which should shift nothing, yet its vacuum step lies 0.26 ± 0.05 V from that of the stack with no layer, for an unknown cause. So the zero of these shifts is unsure by about that much, and those from the blank were mostly more negative than the measured ones.", "threshold_shift_of_all_cells_V": {"mean": -0.511, "standard_error": 0.065, "cells": 126, "mean_from_the_stack_with_no_layer": -0.248}, "r2SCAN": {"vacuum_step_hafnia_less_silica_eV": 1.134, "slab_gap_eV": 2.545, "highest_filled_state_shares": {"Si": 0.0, "O": 0.95, "Hf": 0.04, "Te": 0.0, "Sc": 0.0}, "lowest_empty_state_shares": {"Si": 0.04, "O": 0.44, "Hf": 0.02, "Te": 0.5, "Sc": 0.0}, "threshold_shift_V": -2.53, "largest_force_left_eV_per_angstrom": 0.115, "dopants": {"Sc": {"effective_coordination_number": 5.21, "oxygen_bond_angstrom": 2.095, "share_of_its_oxygens_on_Si": 0.32, "share_of_its_oxygens_on_Hf": 0.68}, "Te": {"effective_coordination_number": 3.03, "oxygen_bond_angstrom": 1.888, "share_of_its_oxygens_on_Si": 0.46, "share_of_its_oxygens_on_Hf": 0.38}}, "Si_O_Si_bridges": 39, "oxygens_on_one_Si": 18, "O_O_bonds": 0}, "structure_from_the_learned_potentials": {"cell_angstrom": [10.5, 10.5, 29.0], "elements": "Si O O Si O O O O O O O O O O Si O O O O Si O Si O Si O O O Si O O Si O Si Si O O O O O Si O O Si Si Si Si Si O O O O O O Si Si O O O Si Si Si Si O O O O O O Si Si O O O O Hf O O Hf Hf O O Hf O O O O O Hf Hf O O Hf Hf O O Hf O O O O O Hf O O O Hf Hf Hf O O Hf O O O Hf O O O O O O O O Hf O Hf Hf Hf Hf O O O O O O O O Hf Hf Hf Hf O O O Te O O O O O O O Sc O Sc O O Sc O Te O Sc O Te O Te", "tags": "1001111100110100100000001010110110011001000101000001100100111100111110012212212222211111122211212111212122211212122211221122112121112212122211111111111111111111111111", "positions_angstrom": [[5.778, 5.769, 9.653], [6.033, 1.217, 6.133], [3.886, 8.082, 8.449], [4.523, 6.295, 12.174], [1.426, 10.294, 11.206], [0.128, 5.283, 9.455], [8.218, 10.085, 10.195], [6.753, 7.071, 9.761], [4.447, 2.524, 7.86], [1.002, 2.716, 5.096], [4.453, 5.906, 10.571], [10.304, 2.685, 13.924], [8.086, 0.843, 7.819], [1.462, 7.651, 9.565], [3.244, 1.565, 8.389], [6.092, 9.52, 7.665], [0.717, 6.452, 11.79], [9.304, 9.105, 7.868], [6.905, 5.936, 5.862], [1.547, 9.244, 5.7], [5.449, 5.414, 8.112], [9.769, 4.477, 8.329], [0.288, 3.91, 7.229], [2.596, 6.413, 5.823], [5.275, 7.742, 12.199], [10.462, 9.365, 5.421], [5.095, 3.276, 16.109], [6.982, 0.121, 6.835], [9.275, 8.566, 19.092], [6.602, 4.439, 10.205], [2.14, 1.703, 5.711], [8.95, 3.287, 9.085], [3.166, 8.974, 17.637], [4.805, 9.402, 8.636], [7.857, 9.764, 5.767], [8.572, 2.994, 11.902], [9.447, 7.522, 10.188], [8.753, 5.523, 7.639], [1.642, 5.239, 5.225], [1.064, 1.11, 10.34], [5.622, 3.816, 5.96], [9.032, 7.354, 5.804], [8.516, 5.862, 6.075], [9.112, 3.042, 15.055], [4.952, 2.414, 6.309], [2.039, 10.066, 12.687], [9.152, 8.893, 6.232], [4.192, 6.049, 5.804], [2.104, 0.169, 5.159], [2.278, 7.878, 5.118], [9.487, 4.816, 5.214], [2.489, 1.744, 9.797], [0.964, 6.604, 14.526], [5.515, 5.344, 6.476], [2.284, 7.912, 8.2], [5.126, 9.506, 10.214], [2.138, 6.531, 7.378], [2.01, 1.713, 7.347], [9.057, 10.386, 8.88], [1.537, 6.975, 13.083], [0.338, 6.684, 10.238], [9.838, 2.11, 12.435], [3.814, 0.082, 8.227], [1.738, 9.137, 7.304], [10.466, 0.669, 9.21], [8.155, 4.214, 14.534], [6.229, 10.086, 12.525], [6.559, 1.767, 10.115], [5.031, 9.325, 11.822], [0.465, 4.179, 5.638], [3.65, 2.209, 5.362], [1.414, 8.637, 13.256], [7.335, 10.063, 23.837], [2.087, 3.052, 23.855], [7.423, 8.148, 19.74], [2.087, 10.056, 23.843], [4.53, 6.549, 23.904], [0.093, 9.9, 18.404], [5.959, 3.052, 22.363], [9.774, 3.056, 23.901], [7.334, 3.059, 23.831], [0.714, 10.057, 22.371], [9.776, 6.559, 23.895], [2.651, 8.876, 16.037], [0.568, 8.044, 17.443], [8.03, 5.974, 12.046], [3.606, 2.121, 19.049], [5.119, 3.162, 18.35], [7.658, 4.758, 19.704], [2.086, 6.559, 23.853], [4.53, 3.046, 23.899], [0.716, 3.058, 22.38], [2.167, 4.947, 19.812], [0.681, 1.52, 18.224], [10.099, 4.806, 22.085], [0.595, 8.387, 15.52], [2.123, 8.304, 21.891], [0.631, 10.279, 20.274], [6.6, 10.036, 20.149], [6.373, 4.799, 18.146], [7.371, 8.306, 21.886], [7.188, 4.202, 12.792], [10.098, 8.308, 22.079], [6.027, 6.533, 20.21], [2.126, 4.809, 21.898], [8.629, 8.307, 23.468], [3.379, 1.299, 23.476], [7.392, 1.298, 19.528], [8.683, 0.297, 18.021], [7.373, 4.814, 21.882], [2.018, 1.279, 19.732], [4.53, 10.049, 23.901], [2.397, 3.188, 15.998], [9.776, 10.057, 23.894], [8.626, 1.307, 23.465], [7.37, 1.307, 21.879], [0.181, 10.481, 16.107], [9.125, 8.615, 15.354], [10.098, 1.31, 22.081], [4.843, 1.3, 22.08], [6.388, 1.704, 17.881], [1.085, 4.925, 18.172], [4.848, 4.803, 22.088], [3.378, 8.299, 23.477], [6.198, 3.004, 20.153], [5.108, 6.456, 18.317], [8.626, 4.806, 23.468], [8.505, 10.332, 16.08], [5.96, 10.052, 22.369], [1.104, 3.162, 20.17], [4.264, 0.747, 15.008], [8.192, 1.706, 15.26], [2.123, 1.311, 21.891], [4.846, 8.3, 22.086], [4.084, 5.77, 16.487], [7.336, 6.558, 23.847], [4.647, 9.638, 17.255], [0.717, 6.557, 22.376], [5.965, 6.553, 22.374], [3.382, 4.8, 23.481], [10.299, 3.396, 18.32], [1.721, 0.69, 13.764], [6.57, 7.757, 17.987], [3.993, 4.854, 19.141], [4.769, 9.489, 15.365], [0.525, 2.254, 11.347], [8.756, 2.882, 19.6], [3.067, 6.491, 12.835], [0.993, 6.492, 20.264], [3.452, 7.625, 18.44], [5.408, 5.211, 12.94], [9.224, 0.645, 12.617], [7.443, 0.915, 11.765], [10.102, 3.064, 16.311], [6.043, 1.771, 15.062], [6.325, 2.417, 13.216], [3.614, 9.756, 12.447], [10.147, 6.648, 18.802], [2.294, 10.061, 18.426], [7.053, 3.019, 8.902], [9.056, 4.996, 18.214], [1.212, 1.661, 15.427], [8.598, 6.464, 20.152], [3.709, 4.37, 15.331], [6.579, 10.251, 15.528], [7.882, 7.653, 11.253]]}, "structure_after_r2SCAN": {"cell_angstrom": [10.5, 10.5, 29.0], "elements": "Si O O Si O O O O O O O O O O Si O O O O Si O Si O Si O O O Si O O Si O Si Si O O O O O Si O O Si Si Si Si Si O O O O O O Si Si O O O Si Si Si Si O O O O O O Si Si O O O O Hf O O Hf Hf O O Hf O O O O O Hf Hf O O Hf Hf O O Hf O O O O O Hf O O O Hf Hf Hf O O Hf O O O Hf O O O O O O O O Hf O Hf Hf Hf Hf O O O O O O O O Hf Hf Hf Hf O O O Te O O O O O O O Sc O Sc O O Sc O Te O Sc O Te O Te", "tags": "1001111100110100100000001010110110011001000101000001100100111100111110012212212222211111122211212111212122211212122211221122112121112212122211111111111111111111111111", "positions_angstrom": [[5.851, 5.775, 9.639], [6.033, 1.217, 6.133], [3.886, 8.082, 8.449], [4.616, 6.281, 12.159], [1.442, 10.332, 11.243], [0.14, 5.284, 9.425], [8.202, 10.07, 10.183], [6.825, 7.071, 9.746], [4.447, 2.524, 7.86], [1.002, 2.716, 5.096], [4.537, 5.891, 10.561], [10.387, 2.731, 13.793], [8.086, 0.843, 7.819], [1.472, 7.654, 9.562], [3.244, 1.565, 8.389], [6.092, 9.52, 7.665], [0.795, 6.349, 11.74], [9.304, 9.105, 7.868], [6.905, 5.936, 5.862], [1.547, 9.244, 5.7], [5.449, 5.414, 8.112], [9.769, 4.477, 8.329], [0.288, 3.91, 7.229], [2.596, 6.413, 5.823], [5.353, 7.736, 12.166], [10.462, 9.365, 5.421], [5.164, 3.225, 15.941], [6.982, 0.121, 6.835], [9.361, 8.43, 18.816], [6.683, 4.445, 10.15], [2.14, 1.703, 5.711], [8.964, 3.264, 9.051], [3.264, 8.721, 17.527], [4.805, 9.402, 8.636], [7.857, 9.764, 5.767], [8.596, 3.071, 11.836], [9.482, 7.513, 10.215], [8.753, 5.523, 7.639], [1.642, 5.239, 5.225], [1.079, 1.111, 10.336], [5.622, 3.816, 5.96], [9.032, 7.354, 5.804], [8.516, 5.862, 6.075], [9.252, 2.912, 14.976], [4.952, 2.414, 6.309], [2.065, 10.03, 12.716], [9.152, 8.893, 6.232], [4.192, 6.049, 5.804], [2.104, 0.169, 5.159], [2.278, 7.878, 5.118], [9.487, 4.816, 5.214], [2.51, 1.74, 9.792], [1.068, 6.462, 14.441], [5.515, 5.344, 6.476], [2.284, 7.912, 8.2], [5.138, 9.502, 10.204], [2.138, 6.531, 7.378], [2.01, 1.713, 7.347], [9.058, 10.38, 8.89], [1.617, 6.893, 13.016], [0.363, 6.666, 10.231], [9.878, 2.186, 12.342], [3.814, 0.082, 8.227], [1.738, 9.137, 7.304], [10.483, 0.641, 9.206], [8.255, 4.117, 14.598], [6.246, 10.093, 12.516], [6.565, 1.785, 10.118], [5.059, 9.319, 11.817], [0.465, 4.179, 5.638], [3.65, 2.209, 5.362], [1.448, 8.549, 13.17], [7.482, 9.942, 23.611], [2.234, 2.93, 23.628], [7.531, 8.014, 19.52], [2.234, 9.935, 23.616], [4.678, 6.428, 23.677], [0.234, 9.731, 18.247], [6.106, 2.931, 22.136], [9.922, 2.934, 23.674], [7.482, 2.938, 23.604], [0.861, 9.936, 22.144], [9.923, 6.438, 23.668], [2.774, 8.735, 15.911], [0.728, 7.857, 17.295], [8.054, 5.99, 12.062], [3.921, 1.76, 18.873], [5.236, 3.019, 18.149], [7.794, 4.609, 19.495], [2.234, 6.438, 23.626], [4.678, 2.925, 23.672], [0.864, 2.937, 22.153], [2.318, 4.9, 19.591], [1.06, 1.431, 17.873], [10.247, 4.685, 21.859], [0.69, 8.249, 15.402], [2.27, 8.183, 21.664], [0.722, 10.256, 20.057], [6.746, 9.921, 19.891], [6.523, 4.656, 17.93], [7.518, 8.185, 21.659], [7.265, 4.178, 12.892], [10.245, 8.187, 21.853], [6.134, 6.407, 19.97], [2.273, 4.688, 21.671], [8.776, 8.186, 23.241], [3.526, 1.178, 23.249], [7.536, 1.175, 19.3], [8.883, 0.256, 17.89], [7.52, 4.693, 21.655], [2.243, 1.126, 19.529], [4.677, 9.928, 23.675], [2.53, 3.155, 15.973], [9.923, 9.936, 23.667], [8.773, 1.186, 23.238], [7.517, 1.186, 21.653], [0.285, 10.27, 16.057], [9.234, 8.492, 15.167], [10.246, 1.189, 21.854], [4.99, 1.179, 21.853], [6.6, 1.638, 17.534], [1.199, 4.802, 17.999], [4.996, 4.682, 21.862], [3.526, 8.178, 23.25], [6.345, 2.868, 19.903], [5.286, 6.297, 18.06], [8.774, 4.685, 23.241], [8.628, 10.189, 15.963], [6.108, 9.931, 22.142], [1.329, 3.027, 19.927], [4.395, 0.644, 15.076], [8.366, 1.54, 15.108], [2.27, 1.19, 21.665], [4.994, 8.179, 21.859], [4.256, 5.723, 16.2], [7.483, 6.437, 23.62], [4.764, 9.377, 17.188], [0.864, 6.436, 22.15], [6.112, 6.432, 22.147], [3.529, 4.679, 23.255], [10.468, 3.234, 18.219], [1.779, 0.58, 13.857], [6.724, 7.602, 17.738], [4.112, 4.647, 18.834], [4.878, 9.363, 15.307], [0.547, 2.328, 11.24], [8.925, 2.726, 19.467], [3.153, 6.466, 12.776], [1.106, 6.398, 20.044], [3.531, 7.342, 18.291], [5.484, 5.199, 12.942], [9.282, 0.708, 12.479], [7.442, 0.969, 11.807], [10.244, 2.855, 16.223], [6.196, 1.649, 15.19], [6.451, 2.383, 13.249], [3.634, 9.709, 12.429], [10.253, 6.482, 18.588], [2.427, 9.812, 18.342], [7.075, 3.013, 8.907], [9.197, 4.796, 18.026], [1.387, 1.515, 15.666], [8.708, 6.337, 19.917], [3.777, 4.279, 15.154], [6.699, 10.081, 15.482], [7.922, 7.652, 11.272]]}, "run_times": ["melt and quench of 2 cells with the learned potential PET-MAD, 64 runs (166 atoms): 2,055 to 4,814 s each on 4 vCPUs (AMD EPYC, Intel Xeon).", "r²SCAN relaxation, 128 runs (166 atoms): 116 to 928 s each on 16 vCPUs (AMD EPYC, Intel Xeon).", "HSE06 single point, 4 runs (166 atoms): 445 to 542 s each on 16 vCPUs (AMD EPYC)."]}